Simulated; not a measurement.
{"formula": "Ba4LaTiNb3O15", "space_group": "P3m1", "property": "spin–orbit splittings at the band edges", "method": {"name": "r²SCAN with spin–orbit coupling", "program": "dft", "known_error": "In our tests on 11 semiconductors with no atom heavier than tellurium, r²SCAN's split-off energies were typically 5% under the measured ones (in Carrier and Wei, arXiv:cond-mat/0403409), while its gaps are usually too narrow, and its spin splittings have had only one test against measurement (Sakano et al., arXiv:1205.3005)."}, "notes": ["The bands, and so the gap, were made self-consistent with spin–orbit coupling, with no atom moved.", "The remaining notes are on the crystal's structure and ground state.", "In a wide-gap oxide of Ti, V, Nb, Ta, Mo or W, the gap in r²SCAN is typically 0 to 15% below the measured edge of absorption, by our tests."], "caution": "Some of these results are doubtful; see the notes after them.", "values": {"r²SCAN_gap_without_the_coupling_eV": 3.06, "r²SCAN_gap_with_the_coupling_eV": 3.05, "valence_top_at": "A", "conduction_bottom_at": "Γ", "valence_spin_splitting_meV": 0, "valence_spin_splitting_coefficient_α_eV_Å": "under 0.05", "conduction_spin_splitting_meV": 0, "conduction_spin_splitting_coefficient_α_eV_Å": "under 0.05"}, "structure": {"cell": {"a": 5.74, "c": 11.68}, "sites": [["Ba", "1a", 0, 0, 0], ["Ba", "1a", 0, 0, 0.3691], ["Ba", "1b", "1/3", "2/3", 0.1486], ["Ba", "1c", "2/3", "1/3", 0.5771], ["La", "1b", "1/3", "2/3", 0.7879], ["Ti", "1a", 0, 0, 0.6806], ["Nb", "1b", "1/3", "2/3", 0.4761], ["Nb", "1c", "2/3", "1/3", 0.259], ["Nb", "1c", "2/3", "1/3", 0.8844], ["O", "3d", 0.1695, 0.8305, 0.5827], ["O", "3d", 0.4967, 0.5033, 0.9532], ["O", "3d", 0.4977, 0.5023, 0.3844], ["O", "3d", 0.8311, 0.1689, 0.1858], ["O", "3d", 0.8359, 0.1641, 0.7691]], "relaxed_in": "r²SCAN", "starting_structure": "a calculated one from the Materials Project"}, "ground_state": {"method": "r²SCAN", "program": "dft", "energy_above_hull_meV_per_atom": 15, "magnetic_order": "none"}, "notes_on_the_results": {"notes": ["Without the coupling, the conduction edge at Γ has three levels within 56 meV. With it, the second pair of levels there lies 50 meV higher than the first, and the third 90 meV higher. The closest fit to one threefold level has a split-off energy of 52 meV, with the reverse of the coupling's sign in p orbitals. That doesn't count as a value, since they may be unrelated f levels of La.", "Without the coupling, the valence edge isn't a threefold level that lies clear of the other bands, so it gets no split-off energy.", "Spins at the valence edge: the band's two branches lie within 1 meV of each other. Near A they have no splitting that is linear in k, or one with a coefficient under 0.05 eV Å. The fit gives about 0.005, which is too small to be resolved here.", "Spins at the conduction edge: the band's two branches lie within 1 meV of each other. Near Γ they have no splitting that is linear in k, or one with a coefficient under 0.05 eV Å.", "The remaining notes are on the crystal's structure and ground state.", "Learned potentials relaxed some other structures of this formula and put them higher, and DFT didn't calculate them, so one may still be lower."]}, "run_times": {"this_property": ["r²SCAN+SOC single point with band energies (24 atoms, 36 k-points, with a search for the band edges over many further k-points): 82 s on 16 vCPUs (AMD EPYC)."]}}